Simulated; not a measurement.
{"material": "amorphous Hf₇₂W₂₈ oxide", "family": "optical oxide films and glasses", "design": {"base": "Hf", "second": "W", "second_percent": 28, "third": null, "third_percent": 0, "fourth": null, "fourth_percent": 0}, "nominal_atomic_percent": {"Hf": 21.95, "O": 69.51, "W": 8.54}, "method": "One cell of this glass, which learned potentials quenched from the melt and DFT then relaxed. One cell's values scatter about the glass's. Springs kept the hot anions from pairing. So fast a quench leaves more disorder than a real glass has, and the composition may really crystallise or unmix. VASP then calculated the cells in r²SCAN+rVV10 at one k-point, without spin. A cell counts as relaxed if no force is over 0.15 eV/Å. A learned potential proposes how the ions follow a strain or a field, and directions in which it slides are pinned. That can leave one cell's modulus a fifth too high. The moduli are Voigt's averages, an upper bound. Neighbours are counted within 1.32 times the cation's usual distance to its three nearest anions, and their means are over the cations. The mean bond length averages each kind of bond's median. The formation energy is from the elements' crystals and molecules, whose runs had their own cutoff and k-meshes, with no correction. The electrons' responses are plain r²SCAN's. The spectrum is of independent electrons on a finer mesh, with the empty bands raised by HSE06's shift. Tauc's line is fitted where α is 30,000 to 200,000 per cm, and no gap is given where it ends well below the cells' lowest transitions. The index is at 633 nm, from ε∞ in a finite field, with that spectrum's dispersion.", "check_against_measurements": {"summary": "Against measurements on dense films and bulk glasses of oxides and oxynitrides, this method's mean error, and its root-mean-square error in a change, were: density 1% low and 5% (45 cases); Young's modulus 18% low and 21% (29 cases); index 1% high and 3% (34 cases); dielectric constant κ 3% low and 37% (76 cases); Tauc gap 13% low and 23% (31 cases, and 1 with no value). Over amorphous materials of all sorts, they were 1% high and 2% for 50 bond lengths, and 1% high and 13% for 53 coordination numbers. No formation energy or thermal conductivity was compared.", "properties": {"density": {"bar": "met", "least_change_taken_as_resolved": "12%"}, "Young's modulus": {"bar": "missed, with an error in a change of 21% (23% among films), against a bar of 11% and 64% for predicting no change", "least_change_taken_as_resolved": "26%"}, "refractive index": {"bar": "missed, with an error in a change of 4.1% among films, against a bar of 3.5% and 19% for predicting no change", "least_change_taken_as_resolved": "7%"}, "dielectric constant κ": {"bar": "missed, with an error in a change of 37% (45% among films), against a bar of 15% and 90% for predicting no change", "least_change_taken_as_resolved": "57%"}, "Tauc gap": {"bar": "missed, with an error in a change of 23%, against a bar of 9% and 39% for predicting no change", "least_change_taken_as_resolved": "26%"}, "mean bond length": {"bar": "missed, with an error in a change of 2.7% among films, against a bar of 2% and 22% for predicting no change", "least_change_taken_as_resolved": "4%"}, "mean coordination number": {"bar": "missed, with an error in a change of 13% (15% among films), against a bar of 10% and 69% for predicting no change", "least_change_taken_as_resolved": "17%"}}}, "atoms_in_the_cell": {"Hf": 22, "O": 71, "W": 9}, "density_g_per_cm3": 8.357, "youngs_modulus_gpa": 113.555, "mean_coordination": 6.032, "mean_bond_length_angstrom": 2.031, "formation_energy_ev_per_atom": -3.207, "bulk_modulus_gpa": 83.564, "shear_modulus_gpa": 44.583, "failures": [], "structure_from_the_learned_potential": {"cubic_cell_side_angstrom": 11.047, "positions_angstrom": {"Hf": [[4.608, 5.814, 2.576], [0.115, 4.794, 6.345], [4.818, 4.277, 8.673], [9.287, 8.249, 10.263], [7.992, 5.579, 4.44], [3.484, 3.129, 0.325], [0.133, 10.238, 5.03], [9.848, 8.085, 2.944], [4.157, 0.348, 2.898], [7.304, 10.124, 1.254], [6.012, 9.377, 9.045], [6.858, 6.492, 10.799], [9.427, 10.914, 8.464], [8.532, 8.786, 6.364], [6.273, 8.416, 3.901], [1.468, 6.106, 1.651], [3.572, 6.781, 10.41], [1.276, 9.463, 1.288], [3.259, 9.583, 6.325], [9.247, 4.734, 1.227], [6.045, 0.058, 6.359], [6.587, 1.564, 9.729]], "O": [[1.345, 6.254, 5.514], [4.939, 4.367, 4.192], [2.242, 3.46, 5.624], [7.204, 1.891, 0.703], [4.417, 10.624, 5.022], [2.67, 5.726, 3.379], [1.118, 9.13, 7.002], [7.423, 7.319, 5.409], [2.426, 7.361, 8.675], [5.096, 9.391, 7.195], [2.674, 10.249, 2.427], [9.702, 8.62, 8.146], [8.951, 6.31, 10.923], [10.02, 4.018, 10.321], [1.533, 0.661, 5.544], [7.909, 3.864, 2.995], [0.993, 5.934, 10.539], [3.151, 5.161, 1.031], [9.797, 2.575, 1.624], [7.375, 7.836, 9.187], [11.005, 6.338, 7.856], [2.913, 1.879, 9.618], [6.014, 1.763, 3.111], [7.083, 9.797, 5.207], [2.304, 10.33, 10.655], [6.435, 6.427, 3.268], [5.647, 0.592, 8.311], [9.622, 5.645, 5.528], [1.952, 9.102, 4.708], [0.979, 7.546, 3.039], [9.797, 10.596, 6.448], [0.875, 3.918, 8.177], [6.302, 10.745, 10.614], [7.49, 8.33, 0.516], [4.237, 4.418, 6.781], [0.306, 0.593, 8.854], [10.561, 1.047, 4.141], [8.78, 0.192, 2.069], [2.92, 10.798, 7.924], [8.942, 10.231, 10.296], [0.077, 4.832, 1.811], [3.872, 1.492, 1.308], [6.713, 3.361, 8.298], [4.206, 7.642, 3.591], [10.009, 8.513, 4.975], [0.363, 8.612, 9.874], [5.139, 2.931, 10.184], [9.12, 6.193, 2.8], [2.36, 7.776, 0.702], [7.351, 4.114, 5.791], [5.711, 10.027, 2.51], [7.592, 10.116, 7.684], [5.154, 6.702, 0.848], [5.047, 3.849, 1.73], [9.626, 3.414, 7.091], [8.377, 1.568, 8.702], [7.696, 1.397, 6.085], [10.994, 9.972, 2.983], [1.418, 3.115, 0.029], [3.459, 7.601, 6.006], [7.978, 8.815, 2.92], [3.3, 2.011, 4.063], [0.248, 0.265, 0.826], [4.592, 8.399, 9.902], [1.2, 2.0, 2.667], [10.412, 8.369, 1.047], [3.146, 4.682, 9.63], [0.051, 3.43, 4.791], [7.229, 4.596, 0.631], [5.469, 5.923, 9.391], [5.136, 2.002, 5.998]], "W": [[10.384, 1.008, 2.181], [7.946, 2.907, 6.983], [0.677, 4.266, 9.927], [2.431, 7.285, 4.512], [2.042, 0.391, 9.319], [0.764, 7.882, 8.278], [1.277, 2.145, 4.45], [6.638, 3.003, 1.996], [4.119, 3.294, 5.337]]}}, "structure_relaxed_by_dft": {"cubic_cell_side_angstrom": 11.01, "positions_angstrom": {"Hf": [[4.595, 5.792, 2.561], [0.117, 4.776, 6.329], [4.788, 4.252, 8.643], [9.265, 8.207, 10.231], [7.944, 5.555, 4.435], [3.458, 3.123, 0.331], [0.13, 10.196, 5.029], [9.815, 8.05, 2.94], [4.147, 0.334, 2.885], [7.297, 10.102, 1.231], [5.997, 9.348, 9.012], [6.83, 6.465, 10.752], [9.396, 10.883, 8.448], [8.499, 8.736, 6.358], [6.251, 8.408, 3.879], [1.453, 6.102, 1.639], [3.552, 6.749, 10.366], [1.272, 9.44, 1.263], [3.252, 9.565, 6.299], [9.213, 4.707, 1.224], [6.047, 0.062, 6.328], [6.557, 1.568, 9.708]], "O": [[1.331, 6.24, 5.501], [4.944, 4.357, 4.164], [2.232, 3.425, 5.624], [7.176, 1.845, 0.71], [4.425, 10.585, 4.983], [2.661, 5.696, 3.369], [1.104, 9.122, 6.965], [7.374, 7.293, 5.393], [2.433, 7.351, 8.629], [5.089, 9.361, 7.155], [2.648, 10.221, 2.429], [9.683, 8.589, 8.139], [8.922, 6.275, 10.882], [9.988, 4.015, 10.262], [1.55, 0.645, 5.544], [7.875, 3.839, 3.009], [1.005, 5.942, 10.495], [3.135, 5.152, 1.023], [9.751, 2.573, 1.597], [7.36, 7.784, 9.131], [10.955, 6.319, 7.844], [2.914, 1.92, 9.542], [5.98, 1.741, 3.123], [7.098, 9.768, 5.181], [2.328, 10.341, 10.652], [6.415, 6.427, 3.241], [5.635, 0.591, 8.277], [9.58, 5.632, 5.519], [1.955, 9.086, 4.691], [0.967, 7.513, 3.051], [9.769, 10.553, 6.45], [0.896, 3.898, 8.134], [6.265, 10.708, 10.571], [7.46, 8.297, 0.488], [4.217, 4.419, 6.749], [0.304, 0.605, 8.836], [10.533, 1.039, 4.146], [8.743, 0.202, 2.105], [2.926, 10.747, 7.914], [8.901, 10.192, 10.288], [0.076, 4.811, 1.799], [3.861, 1.477, 1.294], [6.688, 3.369, 8.299], [4.179, 7.634, 3.559], [9.968, 8.481, 4.96], [0.387, 8.622, 9.848], [5.115, 2.925, 10.165], [9.076, 6.164, 2.792], [2.363, 7.763, 0.703], [7.314, 4.104, 5.786], [5.688, 9.99, 2.474], [7.572, 10.077, 7.668], [5.135, 6.674, 0.836], [5.019, 3.826, 1.727], [9.594, 3.436, 7.095], [8.343, 1.565, 8.686], [7.702, 1.388, 6.071], [10.95, 9.94, 2.964], [1.401, 3.094, 0.042], [3.458, 7.576, 5.987], [7.953, 8.792, 2.882], [3.282, 2.013, 4.04], [0.223, 0.254, 0.801], [4.576, 8.367, 9.866], [1.183, 1.993, 2.646], [10.403, 8.297, 1.042], [3.112, 4.662, 9.6], [0.039, 3.422, 4.769], [7.198, 4.555, 0.638], [5.432, 5.9, 9.358], [5.131, 1.99, 5.983]], "W": [[10.359, 1.01, 2.178], [7.922, 2.902, 6.981], [0.69, 4.26, 9.885], [2.431, 7.262, 4.491], [2.045, 0.413, 9.293], [0.763, 7.87, 8.249], [1.273, 2.129, 4.443], [6.611, 2.975, 2.001], [4.114, 3.285, 5.315]]}}, "run_times": ["melt and quench on the learned potential PET-MAD-S 1.6 (with VASP's single points, to correct its pressure), 6 runs (98 to 102 atoms): 6,976 to 23,292 s each on 4 vCPUs (AMD EPYC).", "r²SCAN+rVV10 relaxation in VASP, 6 runs (98 to 102 atoms): 517 to 1,484 s each on 16 vCPUs (AMD EPYC).", "r²SCAN response to a field in VASP, 4 runs (98 to 102 atoms): 2,393 to 4,867 s each on 16 vCPUs (AMD EPYC, Intel Xeon).", "r²SCAN response to a field in VASP (again, by damped steps, as the Born charges had missed their sum rule) (102 atoms): 4,271 s on 16 vCPUs (AMD EPYC).", "r²SCAN+rVV10 force constants in VASP, 4 runs (98 to 102 atoms): 659 to 1,352 s each on 16 vCPUs (AMD EPYC, Intel Xeon).", "r²SCAN+rVV10 elastic constants in VASP, 6 runs (98 to 102 atoms): 1,115 to 2,015 s each on 16 vCPUs (AMD EPYC, Intel Xeon).", "HSE06 levels in VASP, 4 runs (98 to 102 atoms): 232 to 283 s each on 16 vCPUs (AMD EPYC).", "r²SCAN optical spectrum in VASP, 4 runs (98 to 102 atoms): 657 to 1,189 s each on 16 vCPUs (AMD EPYC)."]}